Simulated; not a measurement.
{"formula": "CaYNi2", "space_group": "Amm2", "property": "orbital make-up of the electronic states", "method": {"name": "r²SCAN, with Löwdin's projections of the states", "program": "our DFT code", "known_error": "In our tests on 61 crystals, our DFT code and VASP agreed within 0.05 eV on a centre and 1 point on a share nine times in ten, but another choice of orbitals often changes a share by 10 to 60% of itself, and typically moves a centre by 0.1 eV, or by 0.3 for an early metal's d and 0.7 for a metal's p."}, "notes": ["Our DFT code projects the states on free atoms' orbitals, made orthogonal by Löwdin's method, and our own script averages over energy, so counts and shares are approximate.", "A shell's centre is the mean energy of the middle 80% of its filled states, over all its element's atoms, and its marks are the means around their 10% and 90% points. Its count includes its share of the bonds, so a formally empty shell has one too.", "Energies are from the Fermi level, and states are counted down to −12 eV, or −17 for Y 4d. A shell may have gaps between its marks, so its centre is a mean and needn't be a level. Weight in a distant band can pull a mark far out, and the centre too.", "Densities of states are of both spins, and are converged to about 5%, except beside narrow peaks and in dips. Those at the Fermi level are averaged over about 0.1 eV, so beside a steep edge they take in its tail.", "The rest of the states lies in shells that aren't named, such as most elements' outer s, or in no orbital, as between the atoms. Most metals' empty p shells aren't projected on, so their neighbours' counts and shares take in part of that weight.", "The empty d shell of Ca is projected on for the shares, and not for the counts.", "The d shells of Ca and Y are wide enough to take in part of the neighbours' states, so their weight in the filled states and at the Fermi level can be too high."], "structure": {"cell": {"a": 3.986, "b": 3.967, "c": 10.545}, "sites": [["Ca", "2a", 0, 0, 0], ["Y", "2b", 0.5, 0, 0.2812], ["Ni", "2a", 0, 0, 0.7097], ["Ni", "2b", 0.5, 0, 0.5918]], "relaxed_in": "r²SCAN", "starting_structure": "a calculated one from the Alexandria database"}, "values": {"filled_shells": {"Y 4d": {"electrons_per_atom": 2.2, "centre_eV": -1.95, "lower_mark_eV": -3.4, "upper_mark_eV": -0.5}, "Ni 3d": {"electrons_per_atom": 9.0, "centre_eV": -1.74, "lower_mark_eV": -2.6, "upper_mark_eV": -0.8}}, "states_at_the_fermi_level_per_eV_per_atom": 0.61, "mean_states_per_eV_per_atom_in_ranges_from_the_fermi_level": {"−1.5 to 0 eV": 1.56, "−0.3 to 0 eV": 0.61, "0 to 0.3 eV": 0.58, "0 to 1.5 eV": 0.87}, "shares_at_the_fermi_level_percent": {"Ni 3d": 38, "Y 4d": 24, "Ca 3d": 10, "the rest": 28}, "states_at_the_fermi_level_per_eV_per_atom_of_its_element": {"Ca 3d": 0.24, "Y 4d": 0.58, "Ni 3d": 0.47}}, "ground_state": {"method": "r²SCAN", "program": "our DFT code", "energy_above_hull_meV_per_atom": 76, "magnetic_order": "none"}, "notes_on_the_results": {"notes": ["Within 1.5 eV of the Fermi level the density of states, per eV and atom and averaged over about 0.1 eV, is highest (2.80) at −0.90 eV. It stays above half of that from −2.73 to −0.73 eV, which reaches beyond those 1.5 eV. Within 1.5 eV of the Fermi level it is lowest (0.40) at −0.35 eV."]}, "run_times": {"this_property": ["Our DFT code, r²SCAN single point with density of states, 2 runs (4 atoms, 900 k-points, 5,508-point k-mesh for the density of states): 29 to 36 s each on 16 vCPUs (AMD EPYC).", "Of these, the runs added for the analysis of the shells (methods run: r²SCAN) used 7.7 vCPU-minutes.", "Of these, the runs added for the analysis of the Fermi level (methods run: r²SCAN) used 9.6 vCPU-minutes.", "A calculation may also rest on runs that weren't added for it."]}}